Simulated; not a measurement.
{"material": "amorphous Y₀.₇La₀.₃O₀.₉₁N₀.₃₉ on GaN", "family": "amorphous insulators on GaN and silicon carbide", "design": {"channel": "GaN", "host": "Y", "guest": "La", "share": 0.3, "nitrogen": 0.3}, "what": "one periodic stack of amorphous Y₀.₇La₀.₃O₀.₉₁N₀.₃₉ and GaN(0001), with two interfaces", "formula": "Ga120La13Y30H18N139O45", "method": "Quenched from the melt with the learned potential PET-MAD, and partly relaxed in r²SCAN with the channel's inner planes held. The barriers use this stack's line-up, HSE06 edges for the channel, and dielectric-dependent PBE0 edges for the vibrating glass. The channel is two mirrored halves, whose backs are capped with hydrogen and face each other across a gap.", "check_against_measurements": {"summary": "Barriers for holes were compared with 18 photoemission values from three groups, mostly of simple oxides on GaN. A change of insulator within one group's values was 0.63 eV off, against 1.03 eV for predicting no change, but among the metal oxides alone it was hardly better than predicting no change. Barriers for electrons failed the same check (1.6 eV off, no better than no change), and oxynitrides, the interface's own dipole and the other properties are unchecked.", "properties": {"barrier for holes": {"bar": "missed, with an error in a change of 0.63 eV, where 0.5 was allowed and predicting no change gives 1.03", "least_change_taken_as_resolved": "0.65 eV"}}, "failed": {"barrier for electrons": "an error in a change of 1.63 eV, against a bar of 0.50 and 1.60 for predicting no change"}}, "known_limit": "Against 12 measured cases on GaN and SiC, ten of this method's conduction edges were within about 0.8 eV, as often high as low. MgO's was about 3 eV too low, and that of an oxide of Al and Ti 1.5 eV too high. So a change in the barrier for electrons between insulators was no better than predicting none.", "caveats": ["By our own rule, a cell is partly crystallised if its cations' strongest Bragg peak is over half a perfect crystal's. Glassy ones have 0.15 to 0.4 of it, and some lie between.", "The hybrid's gaps of these glasses can miss those of real films by about 2 eV either way. Silica's is 9.9 eV against a measured 8.9 (Afanas'ev and Stesmans, 2000), and MgO's barriers on GaN are 2.3 eV for holes and 0.1 for electrons, against a measured 1.2 and 2.8 (Supardan and colleagues, 2019)."], "quench_ps": 13.8, "partly_crystallised": false, "strongest_bragg_peak_of_the_cations": 0.38, "barriers_ev": {"electrons": 0.963, "holes": -0.751}, "r2scan_gap_at_one_k_point_ev": 1.414, "largest_force_left_ev_angstrom": 0.081, "structure_from_learned_potential": {"lattice_angstrom": [[9.567, 5.524, 0.0], [-9.567, 5.524, 0.0], [0.0, 0.0, 48.348]], "sites_fractional": [["Ga", 0.9843, 0.4753, 0.5827], ["Ga", 0.1685, 0.8339, 0.572], ["Ga", 0.9879, 0.9927, 0.5829], ["Ga", 0.1771, 0.3259, 0.5787], ["Ga", 0.3268, 0.6595, 0.5836], ["Ga", 0.3305, 0.1608, 0.5811], ["Ga", 0.5104, 0.5176, 0.58], ["Ga", 0.6727, 0.8368, 0.5743], ["Ga", 0.5141, 0.0005, 0.5825], ["Ga", 0.6565, 0.329, 0.5823], ["Ga", 0.8543, 0.6605, 0.5823], ["Ga", 0.8466, 0.1942, 0.5805], ["N", 0.1583, 0.6583, 0.5692], ["N", 0.3432, 0.9983, 0.5678], ["N", 0.1614, 0.1513, 0.5667], ["N", 0.3383, 0.5043, 0.5672], ["N", 0.4969, 0.8256, 0.5685], ["N", 0.4936, 0.3369, 0.5682], ["N", 0.6853, 0.6743, 0.5671], ["N", 0.832, 0.0123, 0.5673], ["N", 0.6678, 0.17, 0.5672], ["N", 0.8282, 0.4879, 0.5667], ["N", 0.0015, 0.8347, 0.5661], ["N", 0.0181, 0.3373, 0.5642], ["Ga", 0.165, 0.662, 0.5268], ["Ga", 0.3369, 0.0024, 0.5261], ["Ga", 0.1656, 0.1643, 0.5267], ["Ga", 0.3337, 0.5004, 0.5268], ["Ga", 0.4976, 0.8323, 0.5267], ["Ga", 0.4997, 0.3339, 0.5273], ["Ga", 0.6691, 0.6661, 0.5261], ["Ga", 0.8352, 0.004, 0.5263], ["Ga", 0.6674, 0.1679, 0.527], ["Ga", 0.8326, 0.4979, 0.5269], ["Ga", 0.9975, 0.8336, 0.5258], ["Ga", 0.0021, 0.3339, 0.5254], ["N", 0.0, 0.5, 0.5134], ["N", 0.1667, 0.8333, 0.5134], ["N", 0.0, 0.0, 0.5134], ["N", 0.1667, 0.3333, 0.5134], ["N", 0.3333, 0.6667, 0.5134], ["N", 0.3333, 0.1667, 0.5134], ["N", 0.5, 0.5, 0.5134], ["N", 0.6667, 0.8333, 0.5134], ["N", 0.5, 0.0, 0.5134], ["N", 0.6667, 0.3333, 0.5134], ["N", 0.8333, 0.6667, 0.5134], ["N", 0.8333, 0.1667, 0.5134], ["Ga", 0.0, 0.5, 0.4729], ["Ga", 0.1667, 0.8333, 0.4729], ["Ga", 0.0, 0.0, 0.4729], ["Ga", 0.1667, 0.3333, 0.4729], ["Ga", 0.3333, 0.6667, 0.4729], ["Ga", 0.3333, 0.1667, 0.4729], ["Ga", 0.5, 0.5, 0.4729], ["Ga", 0.6667, 0.8333, 0.4729], ["Ga", 0.5, 0.0, 0.4729], ["Ga", 0.6667, 0.3333, 0.4729], ["Ga", 0.8333, 0.6667, 0.4729], ["Ga", 0.8333, 0.1667, 0.4729], ["N", 0.1667, 0.6667, 0.4597], ["N", 0.3333, 1.0, 0.4597], ["N", 0.1667, 0.1667, 0.4597], ["N", 0.3333, 0.5, 0.4597], ["N", 0.5, 0.8333, 0.4597], ["N", 0.5, 0.3333, 0.4597], ["N", 0.6667, 0.6667, 0.4597], ["N", 0.8333, 1.0, 0.4597], ["N", 0.6667, 0.1667, 0.4597], ["N", 0.8333, 0.5, 0.4597], ["N", 0.0, 0.8333, 0.4597], ["N", 1.0, 0.3333, 0.4597], ["Ga", 0.1667, 0.6667, 0.4192], ["Ga", 0.3333, 1.0, 0.4192], ["Ga", 0.1667, 0.1667, 0.4192], ["Ga", 0.3333, 0.5, 0.4192], ["Ga", 0.5, 0.8333, 0.4192], ["Ga", 0.5, 0.3333, 0.4192], ["Ga", 0.6667, 0.6667, 0.4192], ["Ga", 0.8333, 1.0, 0.4192], ["Ga", 0.6667, 0.1667, 0.4192], ["Ga", 0.8333, 0.5, 0.4192], ["Ga", 0.0, 0.8333, 0.4192], ["Ga", 1.0, 0.3333, 0.4192], ["N", 0.0, 0.5, 0.4059], ["N", 0.1667, 0.8333, 0.4059], ["N", 0.0, 0.0, 0.4059], ["N", 0.1667, 0.3333, 0.4059], ["N", 0.3333, 0.6667, 0.4059], ["N", 0.3333, 0.1667, 0.4059], ["N", 0.5, 0.5, 0.4059], ["N", 0.6667, 0.8333, 0.4059], ["N", 0.5, 0.0, 0.4059], ["N", 0.6667, 0.3333, 0.4059], ["N", 0.8333, 0.6667, 0.4059], ["N", 0.8333, 0.1667, 0.4059], ["Ga", 0.0, 0.5, 0.3655], ["Ga", 0.1667, 0.8333, 0.3655], ["Ga", 0.0, 0.0, 0.3655], ["Ga", 0.1667, 0.3333, 0.3655], ["Ga", 0.3333, 0.6667, 0.3655], ["Ga", 0.3333, 0.1667, 0.3655], ["Ga", 0.5, 0.5, 0.3655], ["Ga", 0.6667, 0.8333, 0.3655], ["Ga", 0.5, 0.0, 0.3655], ["Ga", 0.6667, 0.3333, 0.3655], ["Ga", 0.8333, 0.6667, 0.3655], ["Ga", 0.8333, 0.1667, 0.3655], ["N", 0.1667, 0.6667, 0.3522], ["N", 0.3333, 1.0, 0.3522], ["N", 0.1667, 0.1667, 0.3522], ["N", 0.3333, 0.5, 0.3522], ["N", 0.5, 0.8333, 0.3522], ["N", 0.5, 0.3333, 0.3522], ["N", 0.6667, 0.6667, 0.3522], ["N", 0.8333, 1.0, 0.3522], ["N", 0.6667, 0.1667, 0.3522], ["N", 0.8333, 0.5, 0.3522], ["N", 0.0, 0.8333, 0.3522], ["N", 1.0, 0.3333, 0.3522], ["H", 0.3333, 1.0, 0.3311], ["H", 0.1667, 0.1667, 0.3311], ["H", 0.3333, 0.5, 0.3311], ["H", 0.5, 0.8333, 0.3311], ["H", 0.6667, 0.6667, 0.3311], ["H", 0.6667, 0.1667, 0.3311], ["H", 0.8333, 0.5, 0.3311], ["H", 0.0, 0.8333, 0.3311], ["H", 1.0, 0.3333, 0.3311], ["Ga", 0.0005, 0.515, 0.0013], ["Ga", 0.1724, 0.8411, 0.001], ["Ga", 0.9978, 0.0016, 0.0001], ["Ga", 0.1595, 0.346, 0.9963], ["Ga", 0.3346, 0.6709, 0.0079], ["Ga", 0.3309, 0.168, 0.9956], ["Ga", 0.4953, 0.5026, 0.9987], ["Ga", 0.6689, 0.8351, 0.9982], ["Ga", 0.4989, 0.0039, 0.9947], ["Ga", 0.6711, 0.334, 0.9999], ["Ga", 0.8288, 0.6651, 0.0106], ["Ga", 0.831, 0.1657, 0.0001], ["N", 0.1697, 0.6739, 0.0147], ["N", 0.3381, 0.0069, 0.0126], ["N", 0.1651, 0.1753, 0.0109], ["N", 0.3304, 0.5011, 0.0136], ["N", 0.5029, 0.8391, 0.0119], ["N", 0.5008, 0.3369, 0.0113], ["N", 0.6615, 0.6674, 0.0136], ["N", 0.8314, 0.9998, 0.0136], ["N", 0.6626, 0.1634, 0.0124], ["N", 0.83, 0.4995, 0.0161], ["N", 0.9999, 0.8339, 0.0142], ["N", 0.994, 0.3404, 0.0128], ["Ga", 0.1655, 0.6673, 0.0552], ["Ga", 0.3362, 0.0028, 0.0528], ["Ga", 0.1678, 0.1687, 0.0522], ["Ga", 0.3322, 0.4972, 0.0543], ["Ga", 0.5029, 0.8375, 0.0537], ["Ga", 0.4996, 0.3328, 0.0524], ["Ga", 0.6628, 0.6666, 0.0548], ["Ga", 0.8335, 0.0002, 0.0537], ["Ga", 0.6655, 0.1653, 0.053], ["Ga", 0.8325, 0.4968, 0.0558], ["Ga", 0.003, 0.8365, 0.055], ["Ga", 0.9993, 0.3332, 0.0532], ["N", 0.0, 0.5, 0.067], ["N", 0.1667, 0.8333, 0.067], ["N", 0.0, 0.0, 0.067], ["N", 0.1667, 0.3333, 0.067], ["N", 0.3333, 0.6667, 0.067], ["N", 0.3333, 0.1667, 0.067], ["N", 0.5, 0.5, 0.067], ["N", 0.6667, 0.8333, 0.067], ["N", 0.5, 0.0, 0.067], ["N", 0.6667, 0.3333, 0.067], ["N", 0.8333, 0.6667, 0.067], ["N", 0.8333, 0.1667, 0.067], ["Ga", 0.0, 0.5, 0.1074], ["Ga", 0.1667, 0.8333, 0.1074], ["Ga", 0.0, 0.0, 0.1074], ["Ga", 0.1667, 0.3333, 0.1074], ["Ga", 0.3333, 0.6667, 0.1074], ["Ga", 0.3333, 0.1667, 0.1074], ["Ga", 0.5, 0.5, 0.1074], ["Ga", 0.6667, 0.8333, 0.1074], ["Ga", 0.5, 0.0, 0.1074], ["Ga", 0.6667, 0.3333, 0.1074], ["Ga", 0.8333, 0.6667, 0.1074], ["Ga", 0.8333, 0.1667, 0.1074], ["N", 0.1667, 0.6667, 0.1207], ["N", 0.3333, 1.0, 0.1207], ["N", 0.1667, 0.1667, 0.1207], ["N", 0.3333, 0.5, 0.1207], ["N", 0.5, 0.8333, 0.1207], ["N", 0.5, 0.3333, 0.1207], ["N", 0.6667, 0.6667, 0.1207], ["N", 0.8333, 1.0, 0.1207], ["N", 0.6667, 0.1667, 0.1207], ["N", 0.8333, 0.5, 0.1207], ["N", 0.0, 0.8333, 0.1207], ["N", 1.0, 0.3333, 0.1207], ["Ga", 0.1667, 0.6667, 0.1612], ["Ga", 0.3333, 1.0, 0.1612], ["Ga", 0.1667, 0.1667, 0.1612], ["Ga", 0.3333, 0.5, 0.1612], ["Ga", 0.5, 0.8333, 0.1612], ["Ga", 0.5, 0.3333, 0.1612], ["Ga", 0.6667, 0.6667, 0.1612], ["Ga", 0.8333, 1.0, 0.1612], ["Ga", 0.6667, 0.1667, 0.1612], ["Ga", 0.8333, 0.5, 0.1612], ["Ga", 0.0, 0.8333, 0.1612], ["Ga", 1.0, 0.3333, 0.1612], ["N", 0.0, 0.5, 0.1744], ["N", 0.1667, 0.8333, 0.1744], ["N", 0.0, 0.0, 0.1744], ["N", 0.1667, 0.3333, 0.1744], ["N", 0.3333, 0.6667, 0.1744], ["N", 0.3333, 0.1667, 0.1744], ["N", 0.5, 0.5, 0.1744], ["N", 0.6667, 0.8333, 0.1744], ["N", 0.5, 0.0, 0.1744], ["N", 0.6667, 0.3333, 0.1744], ["N", 0.8333, 0.6667, 0.1744], ["N", 0.8333, 0.1667, 0.1744], ["Ga", 0.0, 0.5, 0.2149], ["Ga", 0.1667, 0.8333, 0.2149], ["Ga", 0.0, 0.0, 0.2149], ["Ga", 0.1667, 0.3333, 0.2149], ["Ga", 0.3333, 0.6667, 0.2149], ["Ga", 0.3333, 0.1667, 0.2149], ["Ga", 0.5, 0.5, 0.2149], ["Ga", 0.6667, 0.8333, 0.2149], ["Ga", 0.5, 0.0, 0.2149], ["Ga", 0.6667, 0.3333, 0.2149], ["Ga", 0.8333, 0.6667, 0.2149], ["Ga", 0.8333, 0.1667, 0.2149], ["N", 0.1667, 0.6667, 0.2281], ["N", 0.3333, 1.0, 0.2281], ["N", 0.1667, 0.1667, 0.2281], ["N", 0.3333, 0.5, 0.2281], ["N", 0.5, 0.8333, 0.2281], ["N", 0.5, 0.3333, 0.2281], ["N", 0.6667, 0.6667, 0.2281], ["N", 0.8333, 1.0, 0.2281], ["N", 0.6667, 0.1667, 0.2281], ["N", 0.8333, 0.5, 0.2281], ["N", 0.0, 0.8333, 0.2281], ["N", 1.0, 0.3333, 0.2281], ["H", 0.3333, 1.0, 0.2492], ["H", 0.1667, 0.1667, 0.2492], ["H", 0.3333, 0.5, 0.2492], ["H", 0.5, 0.8333, 0.2492], ["H", 0.6667, 0.6667, 0.2492], ["H", 0.6667, 0.1667, 0.2492], ["H", 0.8333, 0.5, 0.2492], ["H", 0.0, 0.8333, 0.2492], ["H", 1.0, 0.3333, 0.2492], ["O", 0.1662, 0.8487, 0.9636], ["Y", 0.3253, 0.5464, 0.9349], ["Y", 0.9235, 0.0659, 0.8229], ["O", 0.5451, 0.5867, 0.6173], ["N", 0.5204, 0.1239, 0.722], ["O", 0.4432, 0.5023, 0.8412], ["Y", 0.1956, 0.9661, 0.7145], ["O", 0.4976, 0.989, 0.9562], ["Y", 0.0613, 0.1632, 0.7519], ["N", 0.9048, 0.6446, 0.6195], ["O", 0.0381, 0.2101, 0.6634], ["O", 0.2647, 0.1182, 0.8996], ["N", 0.5832, 0.4065, 0.9006], ["Y", 0.1277, 0.0871, 0.642], ["O", 0.3316, 0.559, 0.7879], ["O", 0.3522, 0.2643, 0.8017], ["O", 0.3219, 0.1303, 0.6191], ["Y", 0.4461, 0.3756, 0.6381], ["N", 0.1439, 0.3861, 0.9585], ["N", 0.0597, 0.8204, 0.9083], ["N", 0.8216, 0.4365, 0.7217], ["O", 0.0061, 0.6338, 0.7905], ["O", 0.4823, 0.5125, 0.9608], ["Y", 0.4487, 0.6969, 0.6604], ["La", 0.849, 0.8892, 0.7027], ["O", 0.7083, 0.2118, 0.6704], ["N", 0.9236, 0.9549, 0.6202], ["N", 0.0238, 0.9154, 0.8357], ["O", 0.2792, 0.4142, 0.8983], ["O", 0.4329, 0.6574, 0.7072], ["Y", 0.3068, 0.9766, 0.933], ["O", 0.6673, 0.5077, 0.6642], ["Y", 0.742, 0.8967, 0.7667], ["La", 0.1235, 0.1722, 0.938], ["Y", 0.0358, 0.6022, 0.7093], ["O", 0.8086, 0.5034, 0.8408], ["O", 0.9861, 0.5692, 0.9659], ["Y", 0.0146, 0.2892, 0.8767], ["N", 0.6913, 0.8436, 0.6639], ["La", 0.0897, 0.6498, 0.886], ["Y", 0.0609, 0.9901, 0.8798], ["O", 0.9681, 0.9892, 0.783], ["O", 0.5062, 0.7938, 0.7651], ["O", 0.2157, 0.3087, 0.6156], ["Y", 0.8932, 0.7046, 0.8187], ["N", 0.8251, 0.0566, 0.7334], ["Y", 0.7545, 0.7125, 0.6371], ["Y", 0.4385, 0.5581, 0.7452], ["Y", 0.3492, 0.6138, 0.8667], ["O", 0.2854, 0.6435, 0.6214], ["Y", 0.5331, 0.3581, 0.9438], ["Y", 0.7559, 0.2102, 0.7154], ["O", 0.2276, 0.3713, 0.736], ["O", 0.0269, 0.2609, 0.7944], ["La", 0.9422, 0.7522, 0.9473], ["O", 0.1688, 0.9365, 0.6666], ["N", 0.3333, 0.1655, 0.9569], ["N", 0.944, 0.0887, 0.9019], ["N", 0.6893, 0.6316, 0.7969], ["La", 0.7888, 0.5898, 0.7525], ["O", 0.8334, 0.2124, 0.8438], ["O", 0.1468, 0.4889, 0.8471], ["O", 0.9825, 0.7685, 0.717], ["O", 0.231, 0.078, 0.7558], ["O", 0.53, 0.2367, 0.8506], ["Y", 0.3903, 0.3107, 0.8769], ["O", 0.0831, 0.0792, 0.7102], ["La", 0.1434, 0.7476, 0.6399], ["Y", 0.4673, 0.1952, 0.7616], ["O", 0.2352, 0.7753, 0.7358], ["La", 0.4583, 0.0778, 0.6539], ["La", 0.7875, 0.0678, 0.6419], ["O", 0.9816, 0.9698, 0.9628], ["Y", 0.2346, 0.3758, 0.8159], ["N", 0.9273, 0.4139, 0.9003], ["La", 0.4657, 0.8721, 0.7197], ["Y", 0.5343, 0.7022, 0.8105], ["Y", 0.5781, 0.4029, 0.8173], ["La", 0.2621, 0.7382, 0.7843], ["O", 0.5603, 0.0032, 0.6193], ["N", 0.3804, 0.2436, 0.677], ["O", 0.6716, 0.8225, 0.9607], ["Y", 0.921, 0.3754, 0.9453], ["O", 0.6131, 0.321, 0.6196], ["O", 0.3583, 0.979, 0.7958], ["O", 0.3835, 0.8511, 0.6722], ["O", 0.7085, 0.3529, 0.9625], ["Y", 0.7243, 0.3645, 0.877], ["La", 0.7048, 0.9836, 0.9325], ["Y", 0.2272, 0.3027, 0.6939], ["O", 0.8332, 0.1582, 0.9617], ["O", 0.5361, 0.416, 0.7415], ["Y", 0.8111, 0.4297, 0.6445], ["O", 0.7011, 0.9399, 0.8106], ["N", 0.9064, 0.3231, 0.6139], ["Y", 0.1923, 0.0365, 0.8015], ["N", 0.6564, 0.2731, 0.7937], ["N", 0.303, 0.6984, 0.9048], ["O", 0.3216, 0.4676, 0.6623], ["O", 0.707, 0.7321, 0.7368], ["La", 0.8986, 0.3827, 0.8079], ["Y", 0.1226, 0.4147, 0.6402], ["Y", 0.5835, 0.3599, 0.7007], ["O", 0.4193, 0.7822, 0.8344], ["O", 0.127, 0.2061, 0.8481], ["N", 0.0414, 0.5496, 0.6652], ["La", 0.5656, 0.0617, 0.824]]}, "structure_after_r2scan": {"lattice_angstrom": [[9.567, 5.524, 0.0], [-9.567, 5.524, 0.0], [0.0, 0.0, 48.348]], "sites_fractional": [["Ga", 0.9835, 0.474, 0.583], ["Ga", 0.1683, 0.8326, 0.5726], ["Ga", 0.987, 0.9909, 0.583], ["Ga", 0.1772, 0.3245, 0.5789], ["Ga", 0.3265, 0.6575, 0.5837], ["Ga", 0.3302, 0.1592, 0.5813], ["Ga", 0.5103, 0.5155, 0.58], ["Ga", 0.6725, 0.8351, 0.5752], ["Ga", 0.5146, 0.9994, 0.5827], ["Ga", 0.656, 0.3277, 0.5822], ["Ga", 0.8538, 0.6584, 0.5825], ["Ga", 0.8465, 0.193, 0.5807], ["N", 0.1585, 0.6572, 0.569], ["N", 0.3433, 0.9971, 0.5678], ["N", 0.1616, 0.1502, 0.5667], ["N", 0.3384, 0.5028, 0.5672], ["N", 0.4969, 0.8242, 0.5684], ["N", 0.4929, 0.3353, 0.568], ["N", 0.6848, 0.6729, 0.567], ["N", 0.8318, 0.0109, 0.5673], ["N", 0.6679, 0.1689, 0.5672], ["N", 0.8278, 0.4861, 0.5666], ["N", 0.0014, 0.8331, 0.5663], ["N", 0.0183, 0.3362, 0.5643], ["Ga", 0.1648, 0.6618, 0.5271], ["Ga", 0.337, 0.0023, 0.5265], ["Ga", 0.1656, 0.1642, 0.527], ["Ga", 0.3336, 0.5003, 0.5271], ["Ga", 0.4979, 0.8321, 0.5271], ["Ga", 0.4995, 0.3339, 0.5275], ["Ga", 0.6693, 0.6662, 0.5264], ["Ga", 0.835, 0.0039, 0.5266], ["Ga", 0.6673, 0.1679, 0.5272], ["Ga", 0.8325, 0.4977, 0.5271], ["Ga", 0.9977, 0.8336, 0.5261], ["Ga", 0.0023, 0.3339, 0.5257], ["N", 0.0, 0.5, 0.5134], ["N", 0.1667, 0.8333, 0.5134], ["N", 0.0, 0.0, 0.5134], ["N", 0.1667, 0.3333, 0.5134], ["N", 0.3333, 0.6667, 0.5134], ["N", 0.3333, 0.1667, 0.5134], ["N", 0.5, 0.5, 0.5134], ["N", 0.6667, 0.8333, 0.5134], ["N", 0.5, 0.0, 0.5134], ["N", 0.6667, 0.3333, 0.5134], ["N", 0.8333, 0.6667, 0.5134], ["N", 0.8333, 0.1667, 0.5134], ["Ga", 0.0, 0.5, 0.4729], ["Ga", 0.1667, 0.8333, 0.4729], ["Ga", 0.0, 0.0, 0.4729], ["Ga", 0.1667, 0.3333, 0.4729], ["Ga", 0.3333, 0.6667, 0.4729], ["Ga", 0.3333, 0.1667, 0.4729], ["Ga", 0.5, 0.5, 0.4729], ["Ga", 0.6667, 0.8333, 0.4729], ["Ga", 0.5, 0.0, 0.4729], ["Ga", 0.6667, 0.3333, 0.4729], ["Ga", 0.8333, 0.6667, 0.4729], ["Ga", 0.8333, 0.1667, 0.4729], ["N", 0.1667, 0.6667, 0.4597], ["N", 0.3333, 1.0, 0.4597], ["N", 0.1667, 0.1667, 0.4597], ["N", 0.3333, 0.5, 0.4597], ["N", 0.5, 0.8333, 0.4597], ["N", 0.5, 0.3333, 0.4597], ["N", 0.6667, 0.6667, 0.4597], ["N", 0.8333, 1.0, 0.4597], ["N", 0.6667, 0.1667, 0.4597], ["N", 0.8333, 0.5, 0.4597], ["N", 0.0, 0.8333, 0.4597], ["N", 1.0, 0.3333, 0.4597], ["Ga", 0.1667, 0.6667, 0.4192], ["Ga", 0.3333, 1.0, 0.4192], ["Ga", 0.1667, 0.1667, 0.4192], ["Ga", 0.3333, 0.5, 0.4192], ["Ga", 0.5, 0.8333, 0.4192], ["Ga", 0.5, 0.3333, 0.4192], ["Ga", 0.6667, 0.6667, 0.4192], ["Ga", 0.8333, 1.0, 0.4192], ["Ga", 0.6667, 0.1667, 0.4192], ["Ga", 0.8333, 0.5, 0.4192], ["Ga", 0.0, 0.8333, 0.4192], ["Ga", 1.0, 0.3333, 0.4192], ["N", 0.0, 0.5, 0.4059], ["N", 0.1667, 0.8333, 0.4059], ["N", 0.0, 0.0, 0.4059], ["N", 0.1667, 0.3333, 0.4059], ["N", 0.3333, 0.6667, 0.4059], ["N", 0.3333, 0.1667, 0.4059], ["N", 0.5, 0.5, 0.4059], ["N", 0.6667, 0.8333, 0.4059], ["N", 0.5, 0.0, 0.4059], ["N", 0.6667, 0.3333, 0.4059], ["N", 0.8333, 0.6667, 0.4059], ["N", 0.8333, 0.1667, 0.4059], ["Ga", 0.0, 0.5, 0.3655], ["Ga", 0.1667, 0.8333, 0.3655], ["Ga", 0.0, 0.0, 0.3655], ["Ga", 0.1667, 0.3333, 0.3655], ["Ga", 0.3333, 0.6667, 0.3655], ["Ga", 0.3333, 0.1667, 0.3655], ["Ga", 0.5, 0.5, 0.3655], ["Ga", 0.6667, 0.8333, 0.3655], ["Ga", 0.5, 0.0, 0.3655], ["Ga", 0.6667, 0.3333, 0.3655], ["Ga", 0.8333, 0.6667, 0.3655], ["Ga", 0.8333, 0.1667, 0.3655], ["N", 0.1667, 0.6667, 0.3522], ["N", 0.3333, 1.0, 0.3522], ["N", 0.1667, 0.1667, 0.3522], ["N", 0.3333, 0.5, 0.3522], ["N", 0.5, 0.8333, 0.3522], ["N", 0.5, 0.3333, 0.3522], ["N", 0.6667, 0.6667, 0.3522], ["N", 0.8333, 1.0, 0.3522], ["N", 0.6667, 0.1667, 0.3522], ["N", 0.8333, 0.5, 0.3522], ["N", 0.0, 0.8333, 0.3522], ["N", 1.0, 0.3333, 0.3522], ["H", 0.3333, 1.0, 0.3311], ["H", 0.1667, 0.1667, 0.3311], ["H", 0.3333, 0.5, 0.3311], ["H", 0.5, 0.8333, 0.3311], ["H", 0.6667, 0.6667, 0.3311], ["H", 0.6667, 0.1667, 0.3311], ["H", 0.8333, 0.5, 0.3311], ["H", 0.0, 0.8333, 0.3311], ["H", 1.0, 0.3333, 0.3311], ["Ga", 0.0004, 0.5134, 0.0009], ["Ga", 0.1713, 0.8401, 0.0007], ["Ga", 0.9963, 0.0003, 0.9996], ["Ga", 0.1586, 0.344, 0.9962], ["Ga", 0.3337, 0.6694, 0.0073], ["Ga", 0.3306, 0.1663, 0.9955], ["Ga", 0.4949, 0.5009, 0.9988], ["Ga", 0.6677, 0.8323, 0.9983], ["Ga", 0.4983, 0.0023, 0.9948], ["Ga", 0.6709, 0.3328, 0.0001], ["Ga", 0.8295, 0.6647, 0.0096], ["Ga", 0.8302, 0.1647, 0.0005], ["N", 0.1692, 0.673, 0.0146], ["N", 0.3373, 0.0053, 0.0127], ["N", 0.164, 0.1731, 0.011], ["N", 0.3302, 0.5002, 0.0136], ["N", 0.5023, 0.8374, 0.012], ["N", 0.5006, 0.3356, 0.0116], ["N", 0.6616, 0.6656, 0.0138], ["N", 0.8302, 0.9982, 0.0136], ["N", 0.662, 0.1623, 0.0127], ["N", 0.8305, 0.4993, 0.016], ["N", 0.9996, 0.8341, 0.0142], ["N", 0.9936, 0.3395, 0.0131], ["Ga", 0.1656, 0.6675, 0.0549], ["Ga", 0.336, 0.0027, 0.0526], ["Ga", 0.1676, 0.1686, 0.0518], ["Ga", 0.3322, 0.4974, 0.0541], ["Ga", 0.5027, 0.8373, 0.0534], ["Ga", 0.4994, 0.3325, 0.0522], ["Ga", 0.6631, 0.6665, 0.0545], ["Ga", 0.8334, 0.0002, 0.0534], ["Ga", 0.6654, 0.1652, 0.0529], ["Ga", 0.8325, 0.4971, 0.0555], ["Ga", 0.0024, 0.8363, 0.0547], ["Ga", 0.9995, 0.3335, 0.0531], ["N", 0.0, 0.5, 0.067], ["N", 0.1667, 0.8333, 0.067], ["N", 0.0, 0.0, 0.067], ["N", 0.1667, 0.3333, 0.067], ["N", 0.3333, 0.6667, 0.067], ["N", 0.3333, 0.1667, 0.067], ["N", 0.5, 0.5, 0.067], ["N", 0.6667, 0.8333, 0.067], ["N", 0.5, 0.0, 0.067], ["N", 0.6667, 0.3333, 0.067], ["N", 0.8333, 0.6667, 0.067], ["N", 0.8333, 0.1667, 0.067], ["Ga", 0.0, 0.5, 0.1074], ["Ga", 0.1667, 0.8333, 0.1074], ["Ga", 0.0, 0.0, 0.1074], ["Ga", 0.1667, 0.3333, 0.1074], ["Ga", 0.3333, 0.6667, 0.1074], ["Ga", 0.3333, 0.1667, 0.1074], ["Ga", 0.5, 0.5, 0.1074], ["Ga", 0.6667, 0.8333, 0.1074], ["Ga", 0.5, 0.0, 0.1074], ["Ga", 0.6667, 0.3333, 0.1074], ["Ga", 0.8333, 0.6667, 0.1074], ["Ga", 0.8333, 0.1667, 0.1074], ["N", 0.1667, 0.6667, 0.1207], ["N", 0.3333, 1.0, 0.1207], ["N", 0.1667, 0.1667, 0.1207], ["N", 0.3333, 0.5, 0.1207], ["N", 0.5, 0.8333, 0.1207], ["N", 0.5, 0.3333, 0.1207], ["N", 0.6667, 0.6667, 0.1207], ["N", 0.8333, 1.0, 0.1207], ["N", 0.6667, 0.1667, 0.1207], ["N", 0.8333, 0.5, 0.1207], ["N", 0.0, 0.8333, 0.1207], ["N", 1.0, 0.3333, 0.1207], ["Ga", 0.1667, 0.6667, 0.1612], ["Ga", 0.3333, 1.0, 0.1612], ["Ga", 0.1667, 0.1667, 0.1612], ["Ga", 0.3333, 0.5, 0.1612], ["Ga", 0.5, 0.8333, 0.1612], ["Ga", 0.5, 0.3333, 0.1612], ["Ga", 0.6667, 0.6667, 0.1612], ["Ga", 0.8333, 1.0, 0.1612], ["Ga", 0.6667, 0.1667, 0.1612], ["Ga", 0.8333, 0.5, 0.1612], ["Ga", 0.0, 0.8333, 0.1612], ["Ga", 1.0, 0.3333, 0.1612], ["N", 0.0, 0.5, 0.1744], ["N", 0.1667, 0.8333, 0.1744], ["N", 0.0, 0.0, 0.1744], ["N", 0.1667, 0.3333, 0.1744], ["N", 0.3333, 0.6667, 0.1744], ["N", 0.3333, 0.1667, 0.1744], ["N", 0.5, 0.5, 0.1744], ["N", 0.6667, 0.8333, 0.1744], ["N", 0.5, 0.0, 0.1744], ["N", 0.6667, 0.3333, 0.1744], ["N", 0.8333, 0.6667, 0.1744], ["N", 0.8333, 0.1667, 0.1744], ["Ga", 0.0, 0.5, 0.2149], ["Ga", 0.1667, 0.8333, 0.2149], ["Ga", 0.0, 0.0, 0.2149], ["Ga", 0.1667, 0.3333, 0.2149], ["Ga", 0.3333, 0.6667, 0.2149], ["Ga", 0.3333, 0.1667, 0.2149], ["Ga", 0.5, 0.5, 0.2149], ["Ga", 0.6667, 0.8333, 0.2149], ["Ga", 0.5, 0.0, 0.2149], ["Ga", 0.6667, 0.3333, 0.2149], ["Ga", 0.8333, 0.6667, 0.2149], ["Ga", 0.8333, 0.1667, 0.2149], ["N", 0.1667, 0.6667, 0.2281], ["N", 0.3333, 1.0, 0.2281], ["N", 0.1667, 0.1667, 0.2281], ["N", 0.3333, 0.5, 0.2281], ["N", 0.5, 0.8333, 0.2281], ["N", 0.5, 0.3333, 0.2281], ["N", 0.6667, 0.6667, 0.2281], ["N", 0.8333, 1.0, 0.2281], ["N", 0.6667, 0.1667, 0.2281], ["N", 0.8333, 0.5, 0.2281], ["N", 0.0, 0.8333, 0.2281], ["N", 1.0, 0.3333, 0.2281], ["H", 0.3333, 1.0, 0.2492], ["H", 0.1667, 0.1667, 0.2492], ["H", 0.3333, 0.5, 0.2492], ["H", 0.5, 0.8333, 0.2492], ["H", 0.6667, 0.6667, 0.2492], ["H", 0.6667, 0.1667, 0.2492], ["H", 0.8333, 0.5, 0.2492], ["H", 0.0, 0.8333, 0.2492], ["H", 1.0, 0.3333, 0.2492], ["O", 0.1635, 0.8464, 0.9637], ["Y", 0.3254, 0.5419, 0.9349], ["Y", 0.9136, 0.0465, 0.8229], ["O", 0.5456, 0.5823, 0.6171], ["N", 0.5092, 0.1119, 0.7222], ["O", 0.4319, 0.4804, 0.8423], ["Y", 0.1875, 0.9557, 0.7147], ["O", 0.4935, 0.9842, 0.9567], ["Y", 0.0541, 0.1519, 0.7521], ["N", 0.9023, 0.6386, 0.6193], ["O", 0.0355, 0.2043, 0.6631], ["O", 0.256, 0.1028, 0.9], ["N", 0.5787, 0.3843, 0.9006], ["Y", 0.1264, 0.0812, 0.6425], ["O", 0.3265, 0.5384, 0.7886], ["O", 0.3388, 0.2425, 0.8022], ["O", 0.3189, 0.1255, 0.619], ["Y", 0.4426, 0.3717, 0.6384], ["N", 0.1429, 0.3837, 0.9587], ["N", 0.0481, 0.806, 0.908], ["N", 0.8222, 0.4253, 0.724], ["O", 0.9937, 0.6149, 0.7927], ["O", 0.4812, 0.5078, 0.961], ["Y", 0.4462, 0.6917, 0.6618], ["La", 0.8404, 0.8777, 0.7035], ["O", 0.6973, 0.2137, 0.6715], ["N", 0.9218, 0.9519, 0.6201], ["N", 0.011, 0.8974, 0.8359], ["O", 0.2824, 0.4019, 0.9002], ["O", 0.4293, 0.6493, 0.7078], ["Y", 0.3058, 0.972, 0.9332], ["O", 0.6648, 0.5024, 0.6645], ["Y", 0.7325, 0.8878, 0.767], ["La", 0.1279, 0.1719, 0.9374], ["Y", 0.0302, 0.5928, 0.7103], ["O", 0.7942, 0.4782, 0.841], ["O", 0.986, 0.5657, 0.9656], ["Y", 0.0, 0.2719, 0.8758], ["N", 0.6887, 0.8384, 0.6639], ["La", 0.0818, 0.637, 0.8859], ["Y", 0.052, 0.9772, 0.8798], ["O", 0.9574, 0.9751, 0.7827], ["O", 0.4959, 0.7762, 0.7663], ["O", 0.2152, 0.3067, 0.6155], ["Y", 0.8793, 0.6816, 0.8207], ["N", 0.8173, 0.0481, 0.7338], ["Y", 0.7517, 0.7055, 0.6378], ["Y", 0.4321, 0.5462, 0.7458], ["Y", 0.34, 0.5953, 0.8669], ["O", 0.2819, 0.6372, 0.6212], ["Y", 0.5344, 0.3553, 0.944], ["Y", 0.7449, 0.1985, 0.7169], ["O", 0.2221, 0.3594, 0.7362], ["O", 0.0179, 0.2441, 0.7947], ["La", 0.9378, 0.7461, 0.9469], ["O", 0.1685, 0.9317, 0.6664], ["N", 0.3336, 0.163, 0.9568], ["N", 0.9356, 0.0753, 0.9024], ["N", 0.6781, 0.6075, 0.7981], ["La", 0.7786, 0.5758, 0.7538], ["O", 0.8202, 0.1979, 0.8445], ["O", 0.1392, 0.4678, 0.8476], ["O", 0.9768, 0.7585, 0.716], ["O", 0.2203, 0.0643, 0.7557], ["O", 0.5178, 0.2123, 0.8511], ["Y", 0.3859, 0.2954, 0.8775], ["O", 0.0775, 0.07, 0.7098], ["La", 0.1387, 0.7378, 0.6408], ["Y", 0.456, 0.1853, 0.7617], ["O", 0.2214, 0.7549, 0.7373], ["La", 0.4518, 0.0691, 0.6549], ["La", 0.7859, 0.0604, 0.6428], ["O", 0.9783, 0.9699, 0.9623], ["Y", 0.2247, 0.3561, 0.8167], ["N", 0.922, 0.4011, 0.9001], ["La", 0.45, 0.8582, 0.7217], ["Y", 0.5272, 0.6838, 0.8109], ["Y", 0.5652, 0.38, 0.8183], ["La", 0.2502, 0.7142, 0.7868], ["O", 0.5604, 0.9997, 0.6193], ["N", 0.3771, 0.2382, 0.6768], ["O", 0.6692, 0.8116, 0.961], ["Y", 0.9203, 0.3712, 0.9452], ["O", 0.6115, 0.3198, 0.6192], ["O", 0.341, 0.9546, 0.7966], ["O", 0.3789, 0.8431, 0.6732], ["O", 0.7087, 0.351, 0.9629], ["Y", 0.7164, 0.339, 0.8765], ["La", 0.7201, 0.981, 0.9327], ["Y", 0.2231, 0.2947, 0.6942], ["O", 0.8321, 0.1567, 0.9624], ["O", 0.5291, 0.4037, 0.7409], ["Y", 0.8064, 0.4221, 0.6449], ["O", 0.691, 0.9219, 0.8115], ["N", 0.9054, 0.3211, 0.6138], ["Y", 0.1791, 0.0149, 0.8011], ["N", 0.6396, 0.2504, 0.7938], ["N", 0.2921, 0.6813, 0.9044], ["O", 0.3187, 0.4609, 0.6625], ["O", 0.7002, 0.7222, 0.7378], ["La", 0.8821, 0.3604, 0.8068], ["Y", 0.1204, 0.4097, 0.6407], ["Y", 0.5795, 0.3483, 0.7004], ["O", 0.4032, 0.7588, 0.8336], ["O", 0.1125, 0.1865, 0.8488], ["N", 0.0371, 0.5414, 0.6655], ["La", 0.549, 0.04, 0.8239]]}, "definitions": "The barrier for holes is the channel's valence edge less the insulator's, and that for electrons is the insulator's conduction edge less the channel's. By our own rule, the glass's valence edge passes over one filled level for every 20 anions, which in oxides usually puts it 0.2 to 0.7 eV under the highest, and with nitrogen can put it further. Its conduction edge passes over up to as many empty levels that are spread over fewer than ten atoms.", "run_times": ["r²SCAN and HSE06 on the channel's crystal (4 atoms): 11 s on 16 vCPUs (Intel Xeon).", "melt, quench and vibrations of the glass with PET-MAD, 6 runs (99 atoms): 1,028 to 2,848 s each on 4 vCPUs (AMD EPYC, Intel Xeon).", "r²SCAN relaxation of the glass in the DFT code, 6 runs (99 atoms): 327 to 787 s each on 16 vCPUs (AMD EPYC, Intel Xeon).", "levels of the glass in the DFT code, once with HSE06 and twice with dielectric-dependent PBE0, 6 runs (99 atoms): 274 to 554 s each on 16 vCPUs (AMD EPYC, Intel Xeon).", "melt and quench of the insulator on the channel with PET-MAD, 10 runs (275 atoms): 1,090 to 7,419 s each on 16 vCPUs (AMD EPYC).", "r²SCAN relaxation of the stack in the DFT code, 10 runs (365 atoms): 474 to 1,886 s each on 16 vCPUs (AMD EPYC, Intel Xeon)."]}